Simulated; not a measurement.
{"material": "amorphous SiO₂/largely crystalline HfO₂ with an oxide layer of 75% Ta and 25% Cs", "family": "dipole layers between amorphous silica and largely crystalline hafnia", "design": {"dopant": "Ta", "codopant": "Cs", "share": 25}, "added_cations_1e14_per_cm2": {"Cs": 1.81, "Ta": 5.44}, "method": "Learned potentials made this structure. NEP89 quenched the two films, and PET-MAD relaxed them, and then, with every mass set to 25 u, melted the middle of the stack at 5000 K, held it at 3200 K for 4.5 ps, cooled it to 1400 K in 9 ps and then to 100 K, and relaxed it. r²SCAN at 500 eV (PAW, Γ point, dipole correction) then relaxed it for up to 12 steps, towards 0.12 eV/Å. Atoms tagged 0 stayed where the potentials put them, and those tagged 2 moved as one body. The undoped stacks' and crystalline oxides' values were calculated beforehand in the DFT code, with the same PAW files. A threshold shift is the vacuum step of a blank, which is the same stack with a layer of HfO₂, less this stack's.", "check_against_measurements": "This method missed its check: for six elements, differences between mean shifts were 0.32 V off, where 0.25 was allowed and predicting no change gives 0.44. That supports a large change's direction, and not its size. The other quantities are unchecked. No measured shift was compared for Cs.", "limits": "There is no silicon channel, gate metal or fixed charge, and the layer was put at the interface by hand. The potentials have no explicit long-range electrostatics. PET-MAD's energies favour large dipoles more than r²SCAN's do, so it probably exaggerates differences between layers. The slab's free faces can set its gap. The melt's height is fixed by an assumed volume for each oxide, which the added thickness mostly repeats.", "note": "This is one small glass. Its step scatters from glass to glass by 0.6 to 1.2 V, depending on the layer, so only the mean of many is a prediction. A state's shares are as the DFT code divides it among the atoms, and another division would give other shares.", "zero_of_the_shifts": "The blank only adds HfO₂ to HfO₂, which should shift nothing, yet its vacuum step lies 0.26 ± 0.05 V from that of the stack with no layer, for an unknown cause. So the zero of these shifts is unsure by about that much, and those from the blank were mostly more negative than the measured ones.", "threshold_shift_of_all_cells_V": {"mean": -0.837, "standard_error": 0.093, "cells": 128, "mean_from_the_stack_with_no_layer": -0.572}, "r2SCAN": {"vacuum_step_hafnia_less_silica_eV": -0.316, "slab_gap_eV": 3.58, "highest_filled_state_shares": {"O": 0.95, "Si": 0.0, "Hf": 0.05, "Ta": 0.0, "Cs": 0.0}, "lowest_empty_state_shares": {"O": 0.37, "Si": 0.01, "Hf": 0.05, "Ta": 0.58, "Cs": 0.0}, "threshold_shift_V": -0.71, "largest_force_left_eV_per_angstrom": 0.109, "dopants": {"Cs": {"effective_coordination_number": 5.43, "oxygen_bond_angstrom": 3.159, "share_of_its_oxygens_on_Si": 0.36, "share_of_its_oxygens_on_Hf": 0.55}, "Ta": {"effective_coordination_number": 5.1, "oxygen_bond_angstrom": 1.943, "share_of_its_oxygens_on_Si": 0.16, "share_of_its_oxygens_on_Hf": 0.68}}, "Si_O_Si_bridges": 46, "oxygens_on_one_Si": 4, "O_O_bonds": 0}, "structure_from_the_learned_potentials": {"cell_angstrom": [10.5, 10.5, 30.0], "elements": "O Si O Si O O O O O O Si O Si O O O O Si O Si O O O Si O O Si O O O O Si Si Si O O Si O Si O O O O O O O Si Si Si O Si O Si Si O Si O O O O Si O Si Si O O O O O O Si O O Hf O O O O O O O Hf O O Hf O O Hf Hf Hf Hf O O O O O Hf O O O O O Hf O Hf Hf Hf O Hf O Hf Hf O O O Hf O Hf Hf O O O O Hf O O O O O O Hf O O Hf O O Hf O O Hf Hf O O O O Ta O Ta O O O O Cs Ta Cs O Ta O O O O O Ta Ta O O O O", "tags": "100011000101101101011011100110011111000111001110001001111000010000000100112112122211122211122211212112212121122112112112212212222112221121122211111111111111111111111111", "positions_angstrom": [[1.001, 2.752, 10.494], [8.499, 0.38, 6.474], [6.005, 5.307, 8.067], [9.253, 5.872, 7.009], [6.595, 2.429, 12.121], [7.082, 3.411, 9.734], [2.183, 1.842, 8.255], [8.112, 10.235, 7.918], [0.698, 2.908, 6.335], [6.188, 9.062, 9.497], [9.8, 2.844, 7.182], [9.019, 6.68, 10.982], [0.973, 1.639, 9.352], [5.594, 0.103, 7.448], [2.416, 4.658, 11.374], [8.634, 1.244, 10.942], [1.512, 9.627, 7.924], [6.188, 8.829, 11.103], [10.091, 1.973, 8.518], [9.436, 7.623, 9.727], [4.579, 4.395, 9.979], [7.318, 10.379, 5.462], [6.412, 0.997, 9.772], [3.956, 5.052, 11.344], [4.713, 9.098, 11.751], [7.854, 5.862, 6.177], [1.434, 7.113, 6.16], [8.731, 9.089, 9.972], [3.079, 8.489, 9.775], [1.994, 0.681, 5.895], [9.397, 4.352, 7.548], [0.844, 9.374, 11.053], [8.695, 10.131, 11.234], [1.262, 3.632, 11.789], [7.815, 6.696, 13.565], [2.762, 8.544, 19.093], [5.011, 2.874, 6.26], [5.503, 6.865, 5.959], [4.252, 7.87, 5.967], [6.544, 7.287, 11.355], [2.083, 8.859, 12.015], [1.073, 0.231, 10.185], [9.069, 6.907, 8.273], [4.816, 9.271, 5.251], [0.478, 8.093, 10.069], [3.836, 6.672, 11.49], [6.388, 3.939, 12.734], [2.5, 8.381, 8.316], [2.096, 2.129, 6.651], [8.59, 2.023, 6.452], [3.428, 8.215, 11.306], [5.71, 4.23, 5.678], [5.738, 3.947, 8.943], [7.753, 6.4, 11.958], [7.35, 4.86, 11.819], [7.227, 2.074, 10.65], [10.44, 4.385, 12.409], [1.685, 7.072, 7.78], [0.053, 6.23, 6.042], [9.991, 10.393, 6.168], [1.025, 9.971, 6.394], [4.85, 4.453, 12.56], [6.66, 10.376, 8.63], [6.28, 5.552, 6.466], [3.852, 8.416, 7.434], [5.303, 1.534, 5.378], [3.381, 3.003, 6.225], [5.571, 2.79, 7.804], [1.128, 8.597, 5.565], [10.069, 9.758, 12.034], [5.718, 0.02, 5.825], [2.946, 6.941, 5.474], [6.517, 0.189, 19.24], [8.14, 9.311, 19.666], [6.45, 9.243, 22.929], [5.766, 5.791, 18.789], [9.369, 7.79, 18.884], [6.448, 3.996, 22.93], [6.557, 8.124, 19.022], [8.201, 3.67, 24.741], [8.2, 8.922, 24.742], [4.698, 5.111, 23.224], [8.104, 7.93, 21.102], [4.815, 2.603, 20.72], [10.212, 1.264, 20.632], [9.949, 9.244, 22.926], [1.207, 1.228, 24.689], [8.199, 10.359, 23.216], [1.319, 4.005, 19.574], [2.954, 1.402, 20.635], [0.01, 5.529, 16.833], [9.952, 1.27, 22.734], [4.701, 1.228, 24.688], [2.946, 3.998, 22.931], [8.019, 5.372, 20.921], [9.921, 5.012, 19.151], [4.7, 10.358, 23.216], [4.527, 0.011, 21.058], [1.197, 3.668, 24.749], [2.309, 1.899, 16.304], [3.029, 2.951, 19.187], [6.449, 6.521, 22.739], [2.949, 7.774, 24.32], [8.216, 0.226, 21.168], [2.949, 2.521, 24.316], [2.694, 7.01, 20.583], [9.95, 2.524, 24.317], [0.667, 10.26, 17.061], [0.729, 8.792, 18.49], [1.195, 8.921, 24.743], [1.199, 5.109, 23.223], [9.738, 6.612, 20.581], [4.721, 3.565, 17.534], [2.952, 1.274, 22.728], [8.601, 2.606, 20.33], [4.674, 9.352, 19.283], [4.695, 3.668, 24.744], [6.392, 6.684, 20.657], [0.428, 1.74, 17.023], [9.952, 3.993, 22.93], [8.192, 1.231, 24.686], [1.378, 0.113, 21.08], [1.205, 6.481, 24.692], [1.198, 10.36, 23.215], [0.85, 7.231, 17.221], [2.954, 6.524, 22.736], [2.948, 9.249, 22.934], [9.949, 6.52, 22.739], [8.201, 6.48, 24.694], [0.865, 7.871, 20.471], [6.68, 1.666, 20.594], [6.448, 1.271, 22.73], [4.7, 8.918, 24.742], [6.45, 7.772, 24.321], [0.628, 2.011, 18.99], [8.896, 2.482, 17.621], [9.95, 7.776, 24.318], [4.934, 5.212, 21.094], [2.992, 5.416, 19.338], [6.447, 2.523, 24.314], [8.201, 5.11, 23.221], [4.7, 6.478, 24.698], [9.859, 10.248, 19.284], [1.11, 5.459, 21.087], [6.902, 4.115, 14.252], [4.627, 4.143, 19.416], [3.633, 0.573, 18.692], [7.56, 5.701, 15.222], [5.745, 5.763, 15.967], [7.548, 7.48, 16.214], [4.979, 0.958, 16.155], [1.684, 2.862, 13.165], [7.556, 0.412, 15.08], [3.905, 1.862, 17.239], [2.786, 9.368, 15.135], [4.782, 8.411, 17.237], [8.339, 3.815, 18.698], [9.413, 5.099, 15.036], [8.224, 5.125, 17.192], [1.35, 5.036, 15.24], [7.276, 9.745, 11.951], [10.205, 2.382, 15.189], [0.379, 3.847, 14.257], [6.03, 7.081, 17.307], [4.615, 7.826, 20.698], [0.934, 3.953, 17.507], [6.562, 3.357, 19.222], [1.291, 2.722, 21.15]]}, "structure_after_r2SCAN": {"cell_angstrom": [10.5, 10.5, 30.0], "elements": "O Si O Si O O O O O O Si O Si O O O O Si O Si O O O Si O O Si O O O O Si Si Si O O Si O Si O O O O O O O Si Si Si O Si O Si Si O Si O O O O Si O Si Si O O O O O O Si O O Hf O O O O O O O Hf O O Hf O O Hf Hf Hf Hf O O O O O Hf O O O O O Hf O Hf Hf Hf O Hf O Hf Hf O O O Hf O Hf Hf O O O O Hf O O O O O O Hf O O Hf O O Hf O O Hf Hf O O O O Ta O Ta O O O O Cs Ta Cs O Ta O O O O O Ta Ta O O O O", "tags": "100011000101101101011011100110011111000111001110001001111000010000000100112112122211122211122211212112212121122112112112212212222112221121122211111111111111111111111111", "positions_angstrom": [[1.016, 2.767, 10.48], [8.499, 0.38, 6.474], [6.005, 5.307, 8.067], [9.253, 5.872, 7.009], [6.56, 2.418, 12.059], [7.106, 3.408, 9.691], [2.183, 1.842, 8.255], [8.112, 10.235, 7.918], [0.698, 2.908, 6.335], [6.204, 9.062, 9.514], [9.8, 2.844, 7.182], [9.03, 6.65, 10.982], [0.976, 1.644, 9.356], [5.594, 0.103, 7.448], [2.415, 4.672, 11.379], [8.644, 1.25, 10.908], [1.512, 9.627, 7.924], [6.208, 8.844, 11.128], [10.091, 1.973, 8.518], [9.434, 7.612, 9.74], [4.593, 4.392, 9.993], [7.318, 10.379, 5.462], [6.41, 1.004, 9.75], [3.959, 5.05, 11.359], [4.717, 9.109, 11.733], [7.854, 5.862, 6.177], [1.434, 7.113, 6.16], [8.722, 9.075, 9.984], [3.088, 8.46, 9.769], [1.994, 0.681, 5.895], [9.397, 4.352, 7.548], [0.846, 9.378, 11.055], [8.703, 10.141, 11.226], [1.306, 3.595, 11.805], [7.942, 6.542, 13.605], [2.853, 8.206, 19.161], [5.011, 2.874, 6.26], [5.503, 6.865, 5.959], [4.252, 7.87, 5.967], [6.596, 7.328, 11.463], [2.088, 8.853, 12.003], [1.083, 0.233, 10.182], [9.069, 6.907, 8.273], [4.816, 9.271, 5.251], [0.474, 8.098, 10.07], [3.857, 6.675, 11.509], [6.379, 3.917, 12.703], [2.5, 8.381, 8.316], [2.096, 2.129, 6.651], [8.59, 2.023, 6.452], [3.437, 8.214, 11.304], [5.71, 4.23, 5.678], [5.738, 3.947, 8.943], [7.788, 6.368, 11.996], [7.29, 4.865, 11.765], [7.236, 2.076, 10.615], [10.488, 4.267, 12.5], [1.685, 7.072, 7.78], [0.053, 6.23, 6.042], [9.991, 10.393, 6.168], [1.025, 9.971, 6.394], [4.838, 4.44, 12.58], [6.66, 10.376, 8.63], [6.28, 5.552, 6.466], [3.852, 8.416, 7.434], [5.303, 1.534, 5.378], [3.381, 3.003, 6.225], [5.571, 2.79, 7.804], [1.128, 8.597, 5.565], [10.072, 9.768, 12.027], [5.718, 0.02, 5.825], [2.946, 6.941, 5.474], [6.595, -0.129, 19.278], [8.222, 8.985, 19.719], [6.539, 8.918, 22.971], [5.828, 5.461, 18.828], [9.463, 7.466, 18.939], [6.536, 3.672, 22.972], [6.645, 7.793, 19.073], [8.289, 3.346, 24.783], [8.289, 8.597, 24.784], [4.787, 4.786, 23.266], [8.194, 7.61, 21.154], [4.889, 2.283, 20.75], [10.294, 0.941, 20.672], [10.038, 8.92, 22.967], [1.295, 0.903, 24.73], [8.287, 10.034, 23.257], [1.398, 3.681, 19.597], [3.044, 1.077, 20.685], [0.081, 5.257, 16.911], [10.041, 0.945, 22.776], [4.789, 0.903, 24.73], [3.035, 3.673, 22.973], [8.106, 5.046, 20.949], [9.996, 4.703, 19.17], [4.789, 10.033, 23.258], [4.64, -0.303, 21.1], [1.286, 3.343, 24.791], [2.375, 1.614, 16.347], [3.102, 2.608, 19.197], [6.538, 6.196, 22.781], [3.037, 7.449, 24.362], [8.298, -0.084, 21.203], [3.037, 2.196, 24.358], [2.791, 6.665, 20.633], [10.038, 2.199, 24.358], [0.776, 9.97, 17.132], [0.824, 8.491, 18.576], [1.284, 8.596, 24.785], [1.288, 4.784, 23.265], [9.83, 6.294, 20.628], [4.814, 3.214, 17.561], [3.04, 0.95, 22.77], [8.693, 2.28, 20.335], [4.752, 9.017, 19.348], [4.784, 3.344, 24.786], [6.478, 6.345, 20.706], [0.495, 1.441, 17.044], [10.041, 3.668, 22.972], [8.281, 0.906, 24.728], [1.472, -0.209, 21.1], [1.294, 6.156, 24.734], [1.287, 10.036, 23.257], [0.948, 6.939, 17.299], [3.042, 6.199, 22.778], [3.036, 8.924, 22.976], [10.038, 6.195, 22.781], [8.29, 6.155, 24.736], [0.958, 7.546, 20.535], [6.752, 1.334, 20.632], [6.536, 0.946, 22.772], [4.789, 8.593, 24.784], [6.539, 7.447, 24.362], [0.641, 1.729, 19.008], [8.937, 2.165, 17.588], [10.038, 7.452, 24.36], [5.011, 4.883, 21.132], [3.079, 5.073, 19.378], [6.536, 2.198, 24.356], [8.29, 4.785, 23.263], [4.788, 6.153, 24.74], [9.945, 9.92, 19.343], [1.19, 5.128, 21.116], [6.963, 3.977, 14.195], [4.706, 3.801, 19.443], [3.695, 0.229, 18.749], [7.68, 5.509, 15.258], [5.849, 5.504, 15.974], [7.655, 7.201, 16.287], [5.0, 0.58, 16.22], [1.815, 2.778, 13.121], [7.508, 0.845, 14.994], [3.956, 1.525, 17.299], [2.833, 8.888, 15.24], [4.837, 8.052, 17.302], [8.428, 3.476, 18.73], [9.503, 4.84, 15.091], [8.277, 4.818, 17.224], [1.452, 4.842, 15.312], [7.281, 9.798, 11.951], [10.341, 2.134, 15.181], [0.515, 3.644, 14.316], [6.112, 6.762, 17.37], [4.705, 7.497, 20.751], [1.003, 3.657, 17.525], [6.646, 3.031, 19.261], [1.385, 2.389, 21.165]]}, "run_times": ["melt and quench of 2 cells with the learned potential PET-MAD, 64 runs (168 atoms): 2,110 to 6,771 s each on 4 vCPUs (AMD EPYC, Intel Xeon).", "r²SCAN relaxation, 128 runs (168 atoms): 144 to 1,174 s each on 16 vCPUs (AMD EPYC, Intel Xeon).", "HSE06 single point, 4 runs (168 atoms): 467 to 1,101 s each on 16 vCPUs (AMD EPYC)."]}